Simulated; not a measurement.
{"formula": "K2PbTeO6", "space_group": "R3", "property": "electric field gradients and quadrupole couplings", "method": {"name": "r²SCAN", "program": "dft", "known_error": "In our tests on 74 crystals, 83 quadrupole couplings of various elements lay typically 10% from the measured ones, and within 25% four times in five, though small ones can be far off."}, "notes": ["The gradients are for atoms at rest. Vzz is the tensor's principal value of largest size. A coupling is the size of eQVzz/h, for the isotope's tabulated quadrupole moment Q (Stone, IAEA, INDC(NDS)-0833, 2021). A site's number counts its element's sites in the structure's order.", "Spin–orbit coupling is left out, which can move the gradients at and beside Pb and Te. In our tests it moved some heavy elements' by next to nothing, and Bi's in Bi₂Se₃ by over half.", "We haven't compared a gradient at Pb with measurement, so the known error doesn't cover it.", "The remaining notes are on the crystal's structure and ground state.", "The gap in r²SCAN is typically 20 to 30% too narrow, by our tests."], "caution": "Some of these results are doubtful; see the notes after them.", "structure": {"cell": {"a": 5.579, "c": 18.052}, "sites": [["K", "3a", 0, 0, 0], ["K", "3a", 0, 0, 0.282], ["Pb", "3a", 0, 0, 0.4775], ["Te", "3a", 0, 0, 0.8014], ["O", "9b", 0.0711, 0.3735, 0.5344], ["O", "9b", 0.0793, 0.7227, 0.4072]], "relaxed_in": "r²SCAN", "starting_structure": "a guess, made by putting other elements into another crystal's structure, and relaxing or resizing it with learned potentials"}, "values": {"sites": {"K1": {"Vzz_1e21_V_per_m2": -1.93, "asymmetry": 0.0, "Vzz_axis": "along c", "isotope": "39K", "quadrupole_coupling_size_MHz": 2.81, "highest_NQR_line_MHz": 1.41}, "K2": {"Vzz_1e21_V_per_m2": -1.58, "asymmetry": 0.0, "Vzz_axis": "along c", "isotope": "39K", "quadrupole_coupling_size_MHz": 2.3, "highest_NQR_line_MHz": 1.15}, "Pb": {"Vzz_1e21_V_per_m2": 13.2, "asymmetry": 0.0}, "Te": {"Vzz_1e21_V_per_m2": 0.8, "asymmetry": 0.0}, "O1": {"Vzz_1e21_V_per_m2": 10.7, "asymmetry": 0.81, "isotope": "17O", "quadrupole_coupling_size_MHz": 6.64, "highest_NQR_line_MHz": 1.81}, "O2": {"Vzz_1e21_V_per_m2": 10.9, "asymmetry": 0.72, "isotope": "17O", "quadrupole_coupling_size_MHz": 6.77, "highest_NQR_line_MHz": 1.88}}}, "ground_state": {"method": "r²SCAN", "program": "dft", "energy_above_hull_meV_per_atom": 0, "magnetic_order": "none"}, "notes_on_the_results": {"notes": ["Where the asymmetry is near 1, Vzz's sign and axis say little."]}, "run_times": {"this_property": ["r²SCAN single point with electric field gradients (10 atoms, 245 k-points): 11 s on 4 vCPUs (Intel Xeon)."]}}